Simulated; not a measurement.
{"formula": "Y4Ga2S", "space_group": "C2/m", "property": "magnetic ordering temperature, exchange couplings and magnons", "method": {"name": "r²SCAN linear response, with a classical Monte Carlo", "program": "The DFT code and UppASD 6.0.2"}, "notes": ["The spins are turned slightly, with all the electrons free to relax, and the energy is mapped on E = −Σ J e·e over pairs of unit vectors, so a positive J favours parallel spins.", "The Curie–Weiss temperature is much rougher than an ordering temperature, and can have the wrong sign where couplings compete.", "A coupling's neighbours are the number of such pairs that an atom of its first site has, on average.", "An element's sites are numbered as they come in the structure."], "caution": "Some of these results are doubtful; see the notes after them.", "values": {"neel_temperature_K": 105, "mean_field_temperature_K": 130, "curie_weiss_temperature_K": 72, "model_keeps_the_order": true, "magnon_bandwidth_meV": 174, "fastest_magnon_speed_km_per_s": 37, "slowest_magnon_speed_km_per_s": 25, "mean_spins_with_what_they_induce_μB": {"Y1": 0.51}, "chief_couplings": [{"pair": "Y1–Y1", "distance_Å": 3.69, "neighbours": 1, "spins": "parallel", "J_meV": 3.36}, {"pair": "Y1–Y1", "distance_Å": 3.85, "neighbours": 2, "spins": "parallel", "J_meV": 5.88}, {"pair": "Y1–Y1", "distance_Å": 4.12, "neighbours": 2, "spins": "parallel", "J_meV": 2.64}, {"pair": "Y1–Y1", "distance_Å": 5.47, "neighbours": 1, "spins": "opposed", "J_meV": -0.82}, {"pair": "Y1–Y1", "distance_Å": 6.36, "neighbours": 4, "spins": "parallel", "J_meV": 0.94}, {"pair": "Y1–Y1", "distance_Å": 6.84, "neighbours": 2, "spins": "opposed", "J_meV": -1.14}]}, "structure": {"cell": {"a": 12.041, "b": 4.121, "c": 8.477, "beta": 124.82}, "sites": [["Y", "4i", 0.0857, 0, 0.376], ["Y", "4i", 0.324, 0, 0.9103], ["Ga", "4i", 0.3803, 0, 0.3343], ["S", "2a", 0, 0, 0]], "relaxed_in": "r²SCAN", "starting_structure": "a calculated one from the Alexandria database"}, "ground_state": {"method": "r²SCAN", "program": "dft", "energy_above_hull_meV_per_atom": 35, "magnetic_order": "antiferromagnetic"}, "notes_on_the_results": {"notes": ["No d or f shell in it has a moment of over 0.25 μB, so the model takes the atoms with the largest moments for its spins. Such moments needn't act as rigid spins, so its temperatures may be far off.", "In this calculation it is a metal. The moment on Y2 (0.14 μB) counts as induced, and not as a spin. Induced moments are by Hirshfeld's partitioning.", "All of one atom's couplings add up to: Y1 +33.5 meV. In such a sum each counts as positive where it favours this order. The model fades them out between 12 and 24 Å, and each sum is of the faded ones, though the chief couplings are given whole. In the model, parallel spins lie 7.5 meV per spin above this order, with the structure held.", "In the model this order is stable against every small turn, so no spiral, canting or other order lies lower.", "Moments this small change their size as they turn, which the model leaves out, so the temperatures may be wrong by a factor of two or more.", "The magnons are from linear spin-wave theory without anisotropy. The higher magnons would be broadened by the electrons' spin flips. The model holds these small moments at a fixed size, so its magnons may be far off.", "The response is on a k-mesh of 288 points, with a smearing of 0.1 eV.", "A metal's distant couplings converge slowly. In our test on 142 metals of up to 16 atoms, by the force theorem, a k-mesh 1.5 times as fine, with the couplings faded out by 36 Å, changed the mean-field temperature by a median 1%. It changed those stiffnesses and magnon speeds that we would give as values by a median 3%, and one in ten by over 14%, and it reversed the order's stability against small turns in 9 of the metals.", "The remaining notes are on the crystal's structure and ground state.", "Only some starts reach its moments, and DFT often gives such a metal moments that the real one lacks, so this one's may not be real."]}, "run_times": {"this_property": ["r²SCAN single point (14 atoms, 54 k-points, spin-polarised, light settings): 21 s on 4 vCPUs (AMD EPYC).", "r²SCAN single point with exchange couplings (14 atoms, 288 k-points, spin-polarised): 17 min on 16 vCPUs (Intel Xeon).", "UppASD, classical Heisenberg Monte Carlo temperature scan with the model's ground state and spin waves (4 spins and 1,364 couplings per cell, supercells of some thousands of spins): 6.7 min on 2 vCPUs (AMD EPYC).", "Together these used 4.8 vCPU-hours."]}}